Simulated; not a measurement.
{"formula": "KCu2(SO4)2(OH)2", "space_group": "C2/m", "property": "electronic permittivity and Born charges", "method": {"name": "HSE06 perturbation theory, with the ions held, on the structure from r²SCAN, in its magnetic order and averaged over that order's domains", "program": "dft", "known_error": "In our tests of HSE06 on 15 magnetic insulators, beside four in which it gave no value or didn't finish, the electronic permittivity was typically 6% from the measured one, and no crystal's mean error was much over 10%, except in two compounds of Eu, whose values were 20 and 51% too high, but no tested crystal was molecular or hydrogen-bonded."}, "notes": ["The indices and the reflectance, at normal incidence, hold well below the gap and above the vibrations, and the polarisability is by Clausius and Mossotti's relation. A single permittivity is a mean over directions, and the single index and the reflectance follow from the mean electronic permittivity. The principal indices are listed lowest first, and the birefringence is their spread.", "Tensors have x along a and y in the plane of a and b, and a Born tensor is that of the atom at its site's listed position, with a row for each direction of the field. An element's sites are numbered in the structure's order.", "The structure's stability wasn't tested in HSE06.", "The remaining notes are on the crystal's structure and ground state.", "r²SCAN can choose the wrong magnetic order, or give one to a crystal that really has none."], "caution": "Some of these results are doubtful; see the notes after them.", "values": {"electronic_permittivity": 3.28, "refractive_index": 1.81, "principal_refractive_indices": [1.635, 1.888, 1.897], "birefringence": 0.262, "reflectance_below_the_gap": 0.083, "electronic_polarisability_Å3_per_formula_unit": 20.0, "electronic_permittivity_tensor": [[3.01, 0, 0.43], [0, 3.6, 0], [0.43, 0, 3.22]], "born_charges_e": [{"site": "K", "mean": 1.28, "tensor": [[1.27, 0, 0.12], [0, 1.22, 0], [0.08, 0, 1.36]]}, {"site": "Cu", "mean": 2.1, "tensor": [[1.84, -0.44, 0.08], [0.03, 2.66, -1.01], [0.24, -0.31, 1.8]]}, {"site": "H", "mean": 0.5, "tensor": [[0.44, 0, -0.15], [0, 0.21, 0], [-0.07, 0, 0.85]]}, {"site": "S", "mean": 3.95, "tensor": [[4.32, 0, -0.45], [0, 4.24, 0], [0.68, 0, 3.29]]}, {"site": "O1", "mean": -1.02, "tensor": [[-0.68, 0, 0.41], [0, -1.75, 0], [0.34, 0, -0.63]]}, {"site": "O2", "mean": -1.54, "tensor": [[-1.17, 0, -0.18], [0, -1.07, 0], [-0.33, 0, -2.38]]}, {"site": "O3", "mean": -1.59, "tensor": [[-2.42, 0, 0.83], [0, -1.11, 0], [0.32, 0, -1.23]]}, {"site": "O4", "mean": -1.52, "tensor": [[-1.49, 0.81, -0.3], [0.91, -1.9, 0.47], [-0.61, 0.43, -1.19]]}]}, "structure": {"cell": {"a": 9.189, "b": 6.198, "c": 7.855, "beta": 119.87}, "sites": [["K", "2a", 0, 0, 0], ["Cu", "4f", 0.25, 0.25, 0.5], ["H", "4i", 0.2057, 0, 0.6951], ["S", "4i", 0.425, 0, 0.2125], ["O", "4i", 0.1683, 0, 0.5552], ["O", "4i", 0.3182, 0, 0.0008], ["O", "4i", 0.3271, 0, 0.3138], ["O", "8j", 0.0343, 0.3013, 0.2696]], "relaxed_in": "r²SCAN", "starting_structure": "a calculated one from the Materials Project"}, "ground_state": {"method": "r²SCAN", "program": "dft", "energy_above_hull_meV_per_atom": 33, "magnetic_order": "antiferromagnetic"}, "notes_on_the_results": {"notes": ["Where the gap without exact exchange is narrow or closed, as it is here, HSE06's electronic permittivity can be far off.", "The remaining notes are on the crystal's structure and ground state.", "In its magnetic order, a distortion strains the crystal by up to 2.1% and shifts atoms by up to 0.08 Å, which is averaged out in the structure that is given.", "Without a U, the gap in r²SCAN of a compound with moments on an open d shell can be several times too narrow."]}, "run_times": {"this_property": ["HSE06 single point (34 atoms, 24 k-points, spin-polarised): 2.4 min on 16 vCPUs (AMD EPYC).", "HSE06 DFPT permittivity and Born charges with their ground state (34 atoms, 24 k-points, further k-points of its own for the field's response, spin-polarised): 16 min on 32 vCPUs (AMD EPYC).", "Together these used 9.1 vCPU-hours."]}}